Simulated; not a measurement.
{"formula": "Na3Y2AcTe6", "space_group": "C2/m", "property": "orbital make-up of the electronic states", "method": {"name": "r²SCAN+rVV10, with Löwdin's projections of the states", "program": "our DFT code", "known_error": "In our tests on 61 crystals, our DFT code and VASP agreed within 0.05 eV on a centre and 1 point on a share nine times in ten, but another choice of orbitals often changes a share by 10 to 60% of itself, and typically moves a centre by 0.1 eV, or by 0.3 for an early metal's d and 0.7 for a metal's p."}, "notes": ["Our DFT code projects the states on free atoms' orbitals, made orthogonal by Löwdin's method, and our own script averages over energy, so counts and shares are approximate.", "A shell's centre is the mean energy of the middle 80% of its filled states, over all its element's atoms, and its marks are the means around their 10% and 90% points. Its count includes its share of the bonds, so a formally empty shell has one too.", "Energies are from the valence-band top, and states are counted down to −12 eV, or −17 for Y 4d, Ac 6d, Te 5s and Te 5p. A shell may have gaps between its marks, so its centre is a mean and needn't be a level. Weight in a distant band can pull a mark far out, and the centre too.", "The shares of the highest filled and the lowest empty state are means over any states that are degenerate with them. Those within 0.3 eV can differ, since a flatter band nearby can outweigh that state.", "The rest of the states lies in shells that aren't named, such as most elements' outer s, or in no orbital, as between the atoms. Most metals' empty p shells aren't projected on, so their neighbours' counts and shares take in part of that weight.", "The d shells of Y and Ac are wide enough to take in part of the neighbours' states, so their weight in the filled states can be too high.", "The f shell of Ac is empty in the free atom, so its count is mixed in from other states, and its weight in the filled states depends much on the projection.", "These states are calculated without spin–orbit coupling, which would split Te 5p.", "The remaining notes are on the crystal's structure and ground state.", "The gap in r²SCAN+rVV10 is typically 20 to 30% too narrow, by our tests.", "With spin–orbit coupling a gap in r²SCAN+rVV10 is usually too narrow, so it needn't be nearer the real one than the gap without."], "values": {"filled_shells": {"Y 4d": {"electrons_per_atom": 1.8, "centre_eV": null, "lower_mark_eV": null, "upper_mark_eV": -1.0}, "Ac 6d": {"electrons_per_atom": 1.9, "centre_eV": null, "lower_mark_eV": null, "upper_mark_eV": -1.0}, "Ac 5f": {"electrons_per_atom": 0.5, "centre_eV": -2.3, "lower_mark_eV": -9.9, "upper_mark_eV": -0.4}, "Te 5s": {"electrons_per_atom": 1.7, "centre_eV": -9.99, "lower_mark_eV": -10.3, "upper_mark_eV": -9.4}, "Te 5p": {"electrons_per_atom": 4.8, "centre_eV": -1.58, "lower_mark_eV": -2.8, "upper_mark_eV": -0.6}}, "shares_within_0.3_eV_of_the_valence_band_top_percent": {"Te 5p": 92, "Ac 5f": 3, "Y 4d": 2, "Ac 6d": 1, "the rest": 2}, "shares_within_0.3_eV_of_the_conduction_band_bottom_percent": {"Y 4d": 55, "Ac 6d": 26, "Te 5p": 8, "Ac 5f": 1, "the rest": 10}, "shares_of_the_highest_filled_state_percent": {"Te 5p": 94, "Ac 5f": 4, "the rest": 1}, "shares_of_the_lowest_empty_state_percent": {"Y 4d": 56, "Ac 6d": 27, "Te 5p": 6, "Te 5s": 1, "the rest": 10}}, "structure": {"cell": {"a": 7.825, "b": 13.562, "c": 7.886, "beta": 109.48}, "sites": [["Na", "2a", 0, 0, 0], ["Na", "4g", 0, 0.3385, 0], ["Y", "4h", 0, 0.1676, 0.5], ["Ac", "2d", 0, 0.5, 0.5], ["Te", "4i", 0.2287, 0, 0.7409], ["Te", "8j", 0.2431, 0.1759, 0.2591]], "relaxed_in": "r²SCAN+rVV10", "starting_structure": "a calculated one from the Alexandria database"}, "ground_state": {"method": "r²SCAN+rVV10", "program": "our DFT code", "energy_above_hull_meV_per_atom": 11, "magnetic_order": "none"}, "notes_on_the_results": {"notes": ["Part of Y 4d lies far down, among the s bands, which pull its lower mark down to −8.3 eV, and can pull its centre too, which comes out at −2.25 eV, so neither is given as a value.", "Part of Ac 6d lies far down, among the s bands, which pull its lower mark down to −10.0 eV, and can pull its centre too, which comes out at −2.82 eV, so neither is given as a value."]}, "run_times": {"this_property": ["Our DFT code, r²SCAN+rVV10 single point with density of states (12 atoms, 4×4×4 k-mesh, 648-point k-mesh for the density of states): 49 s on 16 vCPUs (AMD EPYC)."]}}